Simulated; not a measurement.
{"formula": "SrAsS3", "space_group": "P2_1/c", "property": "electronic permittivity and Born charges", "method": {"name": "HSE06 perturbation theory, with the ions held, on the structure from r²SCAN+rVV10", "program": "dft", "known_error": "In our tests of HSE06 on 19 crystals without moments, the electronic permittivity was typically 2% from the measured one, and at worst 35% too low."}, "notes": ["The indices and the reflectance, at normal incidence, hold well below the gap and above the vibrations, and the polarisability is by Clausius and Mossotti's relation. A single permittivity is a mean over directions, and the single index and the reflectance follow from the mean electronic permittivity. The principal indices are listed lowest first, and the birefringence is their spread.", "Tensors have x along a and y in the plane of a and b, and a Born tensor is that of the atom at its site's listed position, with a row for each direction of the field. An element's sites are numbered in the structure's order.", "The structure's stability wasn't tested in HSE06.", "The remaining notes are on the crystal's structure and ground state.", "The gap in r²SCAN+rVV10 is typically 20 to 30% too narrow, by our tests."], "values": {"electronic_permittivity": 4.91, "refractive_index": 2.22, "principal_refractive_indices": [2.196, 2.211, 2.239], "birefringence": 0.042, "reflectance_below_the_gap": 0.143, "electronic_polarisability_Å3_per_formula_unit": 16.8, "electronic_permittivity_tensor": [[4.85, 0, 0.07], [0, 4.89, 0], [0.07, 0, 4.99]], "born_charges_e": [{"site": "Sr", "mean": 2.53, "tensor": [[2.56, -0.01, -0.11], [0.19, 2.5, -0.17], [0.1, -0.47, 2.53]]}, {"site": "As", "mean": 2.07, "tensor": [[2.2, -0.18, -0.12], [-0.21, 2.03, -0.25], [-0.03, -0.07, 1.99]]}, {"site": "S1", "mean": -1.57, "tensor": [[-1.43, 0.29, 0.27], [0.36, -1.98, -0.2], [0.22, -0.22, -1.29]]}, {"site": "S2", "mean": -1.52, "tensor": [[-1.81, 0.04, 0.16], [-0.16, -1.21, 0.02], [-0.02, -0.3, -1.55]]}, {"site": "S3", "mean": -1.51, "tensor": [[-1.53, 0.04, -0.21], [0.21, -1.34, -0.03], [-0.28, -0.33, -1.68]]}]}, "structure": {"cell": {"a": 6.844, "b": 7.701, "c": 11.459, "beta": 124.43}, "sites": [["Sr", "4e", 0.2102, 0.1172, 0.2512], ["As", "4e", 0.1433, 0.613, 0.0718], ["S", "4e", 0.0883, 0.1897, 0.9371], ["S", "4e", 0.2886, 0.6976, 0.9565], ["S", "4e", 0.3896, 0.0047, 0.7731]], "relaxed_in": "r²SCAN+rVV10", "starting_structure": "a calculated one from the Open Quantum Materials Database"}, "ground_state": {"method": "r²SCAN+rVV10", "program": "dft", "energy_above_hull_meV_per_atom": 0, "magnetic_order": "none"}, "run_times": {"this_property": ["HSE06 single point (20 atoms, 12 k-points): 65 s on 16 vCPUs (Intel Xeon).", "HSE06 DFPT permittivity and Born charges with their ground state (20 atoms, 12 k-points, further k-points of its own for the field's response): 3.5 min on 32 vCPUs (Intel Xeon).", "Together these used 2.1 vCPU-hours."]}}